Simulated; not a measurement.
{"material": "amorphous SiO₂/largely crystalline HfO₂ with an oxide layer of 50% Al and 50% Po", "family": "dipole layers between amorphous silica and largely crystalline hafnia", "design": {"dopant": "Al", "codopant": "Po", "share": 50}, "added_cations_1e14_per_cm2": {"Al": 3.63, "Po": 3.63}, "method": "Learned potentials made this structure. NEP89 quenched the two films, and PET-MAD relaxed them, and then, with every mass set to 25 u, melted the middle of the stack at 5000 K, held it at 3200 K for 4.5 ps, cooled it to 1400 K in 9 ps and then to 100 K, and relaxed it. r²SCAN at 500 eV (PAW, Γ point, dipole correction) then relaxed it for up to 12 steps, towards 0.12 eV/Å. Atoms tagged 0 stayed where the potentials put them, and those tagged 2 moved as one body. The undoped stacks' and crystalline oxides' values were calculated beforehand in the DFT code, with the same PAW files. A threshold shift is the vacuum step of a blank, which is the same stack with a layer of HfO₂, less this stack's.", "check_against_measurements": "This method missed its check: for six elements, differences between mean shifts were 0.32 V off, where 0.25 was allowed and predicting no change gives 0.44. That supports a large change's direction, and not its size. The other quantities are unchecked. Measured with Al alone, in other stacks: +40 mV for each 10¹⁴/cm² (Suarez-Segovia et al., IEEE Electron Device Letters), and +0.12 V for 0.56 nm of its oxide (Zheng et al., IEEE Transactions on Electron Devices, 2022). No measured shift was compared for Po.", "limits": "There is no silicon channel, gate metal or fixed charge, and the layer was put at the interface by hand. The potentials have no explicit long-range electrostatics. PET-MAD's energies favour large dipoles more than r²SCAN's do, so it probably exaggerates differences between layers. The slab's free faces can set its gap. The melt's height is fixed by an assumed volume for each oxide, which the added thickness mostly repeats.", "note": "This is one small glass. Its step scatters from glass to glass by 0.6 to 1.2 V, depending on the layer, so only the mean of many is a prediction. A state's shares are as the DFT code divides it among the atoms, and another division would give other shares.", "zero_of_the_shifts": "The blank only adds HfO₂ to HfO₂, which should shift nothing, yet its vacuum step lies 0.26 ± 0.05 V from that of the stack with no layer, for an unknown cause. So the zero of these shifts is unsure by about that much, and those from the blank were mostly more negative than the measured ones.", "threshold_shift_of_all_cells_V": {"mean": -0.625, "standard_error": 0.078, "cells": 123, "mean_from_the_stack_with_no_layer": -0.358}, "r2SCAN": {"vacuum_step_hafnia_less_silica_eV": -0.909, "slab_gap_eV": 3.209, "highest_filled_state_shares": {"Si": 0.0, "O": 0.95, "Hf": 0.05, "Po": 0.0, "Al": 0.0}, "lowest_empty_state_shares": {"Si": 0.01, "O": 0.47, "Hf": 0.04, "Po": 0.48, "Al": 0.0}, "threshold_shift_V": 0.512, "largest_force_left_eV_per_angstrom": 0.062, "dopants": {"Al": {"effective_coordination_number": 4.33, "oxygen_bond_angstrom": 1.793, "share_of_its_oxygens_on_Si": 0.75, "share_of_its_oxygens_on_Hf": 0.44}, "Po": {"effective_coordination_number": 3.56, "oxygen_bond_angstrom": 2.088, "share_of_its_oxygens_on_Si": 0.13, "share_of_its_oxygens_on_Hf": 0.8}}, "Si_O_Si_bridges": 36, "oxygens_on_one_Si": 24, "O_O_bonds": 0}, "structure_from_the_learned_potentials": {"cell_angstrom": [10.5, 10.5, 30.0], "elements": "Si O O Si Si Si Si O O Si Si O Si O O O O O O Si O O Si O O O O Si O Si O Si O O O O O O Si O O O Si O Si O Si Si O Si O Si Si O O Si O O O O O O O Si O Si O O O O O O O O O O Hf O O O O O O Hf Hf O Hf Hf Hf Hf O Hf O O Hf Hf Hf O O O O O O Hf Hf O O O O O O O Hf O O Hf O O O O O Hf O Hf O O O O O O O Hf O Hf O Hf Hf O O O Hf O Hf Hf O O Po O O O Al Po Al O O O O O Po O Po O O Al Al O", "tags": "1110011111001010100011011001101010001010101110000111001010011011011101011112112112111111121112112111212211211121221112212111221212211211211122111111111111111111111111", "positions_angstrom": [[0.851, 1.996, 15.488], [2.45, 5.141, 15.021], [3.326, 7.688, 10.755], [3.596, 3.694, 6.604], [5.059, 10.08, 8.424], [6.812, 1.601, 15.165], [3.462, 9.197, 14.227], [9.516, 10.21, 12.246], [7.554, 1.228, 13.782], [1.86, 7.375, 11.404], [6.963, 6.134, 8.191], [6.933, 4.547, 8.482], [0.097, 10.055, 11.062], [4.485, 0.013, 5.213], [8.495, 1.142, 18.294], [4.47, 0.942, 7.728], [3.914, 9.138, 12.671], [0.477, 1.61, 7.871], [4.698, 9.013, 7.276], [1.615, 8.083, 7.063], [4.465, 3.227, 12.992], [10.134, 5.777, 9.32], [4.222, 6.594, 6.557], [1.133, 0.796, 11.153], [7.892, 3.589, 10.774], [10.227, 4.294, 7.213], [6.672, 10.283, 8.59], [4.451, 8.732, 11.217], [3.187, 1.027, 12.689], [5.058, 1.201, 6.21], [2.091, 3.262, 11.943], [3.952, 9.093, 5.812], [9.889, 10.329, 9.637], [4.401, 7.62, 5.276], [2.312, 8.982, 5.853], [0.42, 6.954, 6.99], [2.541, 2.252, 15.227], [8.428, 6.353, 7.489], [4.252, 3.05, 9.565], [5.656, 6.439, 7.299], [0.826, 8.586, 11.043], [4.059, 3.789, 8.151], [2.41, 1.684, 11.478], [3.271, 1.867, 10.093], [7.177, 3.228, 9.394], [4.502, 2.638, 5.76], [7.608, 0.792, 7.691], [0.862, 3.185, 7.688], [8.03, 2.126, 8.563], [6.84, 6.877, 11.177], [8.359, 6.79, 11.83], [0.654, 4.837, 10.184], [9.959, 5.845, 7.729], [2.048, 3.235, 6.588], [10.313, 4.339, 11.458], [10.395, 0.1, 8.125], [6.884, 6.946, 9.574], [1.39, 3.783, 9.115], [3.802, 5.15, 5.955], [4.554, 9.741, 9.933], [5.946, 8.155, 11.59], [8.996, 0.065, 7.262], [4.081, 4.308, 10.573], [3.451, 4.12, 12.027], [0.916, 9.347, 7.864], [8.068, 2.517, 19.021], [5.759, 2.502, 9.685], [6.311, 5.506, 11.86], [6.688, 1.162, 6.375], [1.713, 5.908, 10.727], [2.917, 7.122, 7.471], [7.753, 2.729, 15.927], [9.092, 10.316, 20.24], [4.257, 2.714, 20.394], [7.206, 3.684, 18.275], [6.82, 0.39, 24.787], [2.975, 6.591, 17.424], [7.067, 6.238, 19.177], [8.75, 6.166, 23.146], [0.801, 9.102, 20.075], [3.871, 5.528, 12.775], [10.014, 4.126, 22.405], [1.909, 9.514, 14.525], [7.088, 10.384, 19.833], [0.035, 0.217, 18.648], [1.983, 7.004, 18.987], [8.556, 4.766, 12.189], [2.701, 8.747, 19.673], [0.288, 2.512, 21.426], [5.348, 5.966, 23.656], [10.1, 5.583, 19.767], [5.68, 2.402, 21.902], [0.344, 3.415, 16.183], [3.66, 9.558, 23.614], [5.492, 7.071, 20.124], [10.396, 6.037, 21.809], [7.686, 7.744, 22.44], [4.353, 7.84, 18.52], [9.495, 2.982, 19.706], [1.38, 1.084, 20.5], [6.732, 4.968, 24.63], [4.333, 10.387, 14.891], [0.452, 7.667, 22.91], [5.58, 10.009, 23.596], [0.527, 3.97, 18.393], [6.58, 8.639, 20.878], [7.494, 2.833, 22.697], [6.247, 6.276, 21.888], [6.91, 0.297, 16.112], [3.682, 7.801, 21.255], [2.072, 2.629, 22.531], [10.199, 9.062, 17.668], [2.824, 0.701, 22.359], [6.146, 8.037, 23.766], [9.17, 7.616, 20.954], [5.255, 3.92, 18.815], [3.831, 7.722, 14.902], [6.465, 0.422, 21.979], [4.706, 4.253, 22.633], [0.044, 1.796, 14.103], [3.594, 6.698, 24.158], [3.032, 4.308, 21.456], [2.11, 4.765, 17.456], [3.811, 3.832, 15.988], [8.629, 9.424, 23.058], [9.973, 0.958, 22.502], [9.719, 5.407, 17.24], [8.985, 2.553, 24.736], [5.327, 0.255, 18.607], [1.921, 5.792, 22.124], [4.54, 1.444, 23.183], [0.391, 5.529, 15.577], [6.891, 2.081, 20.118], [8.262, 1.082, 23.617], [7.194, 8.976, 18.33], [10.259, 9.461, 21.791], [8.386, 4.209, 23.831], [1.444, 7.242, 16.258], [4.395, 5.266, 20.09], [9.865, 7.418, 14.991], [2.544, 7.825, 22.914], [1.539, 9.756, 22.662], [3.069, 1.324, 19.04], [0.457, 9.096, 15.8], [3.621, 0.024, 20.663], [9.279, 9.88, 14.842], [8.958, 6.998, 18.769], [7.07, 7.782, 15.663], [2.416, 10.148, 18.218], [4.079, 2.689, 17.745], [5.536, 4.654, 13.237], [7.567, 4.695, 15.558], [3.915, 1.5, 14.167], [5.269, 2.227, 15.166], [1.273, 2.08, 18.295], [4.626, 5.172, 17.39], [1.762, 7.142, 13.005], [1.49, 3.851, 20.222], [8.204, 8.268, 14.11], [9.37, 4.977, 14.295], [5.712, 9.442, 16.996], [0.522, 0.655, 16.395], [5.308, 4.913, 15.003], [3.016, 6.463, 13.98], [9.247, 0.743, 13.634], [7.193, 4.045, 13.63]]}, "structure_after_r2SCAN": {"cell_angstrom": [10.5, 10.5, 30.0], "elements": "Si O O Si Si Si Si O O Si Si O Si O O O O O O Si O O Si O O O O Si O Si O Si O O O O O O Si O O O Si O Si O Si Si O Si O Si Si O O Si O O O O O O O Si O Si O O O O O O O O O O Hf O O O O O O Hf Hf O Hf Hf Hf Hf O Hf O O Hf Hf Hf O O O O O O Hf Hf O O O O O O O Hf O O Hf O O O O O Hf O Hf O O O O O O O Hf O Hf O Hf Hf O O O Hf O Hf Hf O O Po O O O Al Po Al O O O O O Po O Po O O Al Al O", "tags": "1110011111001010100011011001101010001010101110000111001010011011011101011112112112111111121112112111212211211121221112212111221212211211211122111111111111111111111111", "positions_angstrom": [[1.252, 2.369, 15.514], [2.794, 5.472, 15.083], [3.506, 7.712, 10.875], [3.596, 3.694, 6.604], [5.059, 10.08, 8.424], [7.21, 1.998, 15.165], [3.816, 9.499, 14.238], [9.75, 10.402, 12.329], [7.967, 1.62, 13.787], [1.998, 7.462, 11.435], [6.963, 6.134, 8.191], [6.933, 4.547, 8.482], [0.281, 10.2, 11.098], [4.485, 0.013, 5.213], [9.022, 1.641, 18.31], [4.47, 0.942, 7.728], [4.116, 9.349, 12.656], [0.477, 1.61, 7.871], [4.698, 9.013, 7.276], [1.615, 8.083, 7.063], [4.765, 3.392, 12.964], [10.151, 5.779, 9.324], [4.222, 6.594, 6.557], [1.303, 0.942, 11.235], [8.023, 3.718, 10.738], [10.227, 4.294, 7.213], [6.672, 10.283, 8.59], [4.601, 8.831, 11.229], [3.392, 1.24, 12.79], [5.058, 1.201, 6.21], [2.307, 3.438, 12.036], [3.952, 9.093, 5.812], [10.011, 10.404, 9.691], [4.401, 7.62, 5.276], [2.312, 8.982, 5.853], [0.42, 6.954, 6.99], [2.939, 2.588, 15.265], [8.428, 6.353, 7.489], [4.34, 3.141, 9.585], [5.656, 6.439, 7.299], [1.017, 8.731, 11.108], [4.059, 3.789, 8.151], [2.572, 1.842, 11.58], [3.368, 1.988, 10.164], [7.245, 3.261, 9.413], [4.502, 2.638, 5.76], [7.608, 0.792, 7.691], [0.862, 3.185, 7.688], [8.03, 2.126, 8.563], [6.998, 7.032, 11.128], [8.534, 6.958, 11.725], [0.746, 4.906, 10.165], [9.959, 5.845, 7.729], [2.048, 3.235, 6.588], [10.482, 4.398, 11.486], [10.395, 0.1, 8.125], [6.915, 7.016, 9.53], [1.39, 3.783, 9.115], [3.802, 5.15, 5.955], [4.555, 9.801, 9.931], [6.124, 8.318, 11.562], [8.996, 0.065, 7.262], [4.21, 4.446, 10.546], [3.685, 4.268, 12.042], [0.916, 9.347, 7.864], [8.583, 3.012, 19.041], [5.829, 2.559, 9.755], [6.486, 5.669, 11.83], [6.688, 1.162, 6.375], [1.757, 6.055, 10.668], [2.917, 7.122, 7.471], [8.09, 3.158, 15.943], [9.623, 10.8, 20.258], [4.781, 3.198, 20.429], [7.725, 4.178, 18.293], [7.366, 0.898, 24.802], [3.46, 7.011, 17.39], [7.579, 6.734, 19.184], [9.296, 6.674, 23.162], [1.359, 9.582, 20.108], [4.091, 5.677, 12.778], [10.56, 4.634, 22.42], [2.276, 9.815, 14.585], [7.615, 10.866, 19.858], [0.537, 0.687, 18.667], [2.502, 7.501, 18.944], [8.721, 4.938, 12.114], [3.243, 9.221, 19.655], [0.821, 3.021, 21.452], [5.893, 6.474, 23.671], [10.656, 6.078, 19.795], [6.216, 2.925, 21.929], [0.778, 3.816, 16.18], [4.206, 10.066, 23.63], [6.02, 7.539, 20.148], [10.94, 6.54, 21.83], [8.232, 8.252, 22.455], [4.882, 8.299, 18.501], [9.996, 3.483, 19.748], [1.889, 1.575, 20.527], [7.278, 5.476, 24.645], [4.736, 10.676, 14.845], [0.998, 8.175, 22.926], [6.126, 10.517, 23.611], [1.017, 4.449, 18.418], [7.104, 9.133, 20.886], [8.04, 3.341, 22.712], [6.791, 6.779, 21.899], [7.372, 0.704, 16.112], [4.214, 8.303, 21.256], [2.618, 3.137, 22.546], [10.666, 9.461, 17.762], [3.37, 1.209, 22.374], [6.691, 8.545, 23.782], [9.704, 8.115, 20.957], [5.764, 4.4, 18.821], [4.154, 7.995, 14.876], [7.011, 0.93, 21.994], [5.252, 4.761, 22.648], [0.434, 2.101, 14.141], [4.139, 7.206, 24.173], [3.56, 4.796, 21.483], [2.665, 5.156, 17.536], [4.17, 4.191, 16.048], [9.174, 9.932, 23.073], [10.518, 1.466, 22.517], [10.201, 5.844, 17.261], [9.53, 3.061, 24.751], [5.887, 0.672, 18.63], [2.466, 6.3, 22.139], [5.086, 1.952, 23.198], [0.744, 5.928, 15.532], [7.413, 2.569, 20.136], [8.808, 1.59, 23.632], [7.793, 9.424, 18.337], [10.815, 9.971, 21.814], [8.932, 4.717, 23.846], [1.831, 7.604, 16.3], [4.919, 5.748, 20.094], [10.274, 7.787, 15.032], [3.089, 8.333, 22.929], [2.084, 10.264, 22.678], [3.539, 1.825, 19.086], [0.837, 9.452, 15.862], [4.13, 0.517, 20.673], [9.636, 10.193, 14.884], [9.492, 7.484, 18.803], [7.478, 8.119, 15.549], [2.942, 10.648, 18.232], [4.583, 3.122, 17.794], [5.79, 4.849, 13.24], [7.882, 5.09, 15.537], [4.281, 1.814, 14.162], [5.646, 2.548, 15.159], [1.737, 2.539, 18.309], [5.148, 5.597, 17.371], [1.936, 7.214, 13.046], [2.043, 4.32, 20.224], [8.674, 8.571, 14.059], [9.62, 5.401, 14.312], [6.264, 9.846, 17.063], [0.933, 1.037, 16.447], [5.588, 5.234, 14.967], [3.331, 6.72, 13.96], [9.626, 1.052, 13.68], [7.474, 4.345, 13.653]]}, "run_times": ["melt and quench of 2 cells with the learned potential PET-MAD, 64 runs (166 atoms): 2,505 to 5,119 s each on 4 vCPUs (AMD EPYC, Intel Xeon).", "r²SCAN relaxation, 127 runs (166 atoms): 404 to 3,787 s each on 16 vCPUs (AMD EPYC, Intel Xeon).", "HSE06 single point, 4 runs (166 atoms): 652 to 1,815 s each on 16 vCPUs (AMD EPYC, Intel Xeon)."]}